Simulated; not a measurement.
{"conductor": "Ti (hcp)", "space_group": "P6_3/mmc (194)", "shape": "a free-standing wire along [0001]", "atoms_in_the_bare_cut's_repeat": "Ti13", "nominal_diameter_nm_at_r²SCAN's_lattice": 0.79, "series": ["The wires of Ti (hcp) along [0001]", "Conductors' bare wires of about 0.8 nm in diameter"], "about": "The ballistic conductance counts the channels that are open along the current, with the atoms at rest. It's the most that this perfect periodic structure could pass, with ideal contacts, and isn't a resistivity: a real line conducts far less once it's longer than a mean free path, and roughness can scatter its surface's states most.", "method": "Plane-wave PAW DFT in VASP, in r²SCAN, PBEsol and RPBE, at 450 eV, with the datasets Ti_pv, about 11 Å of vacuum and no dipole correction. The structure is r²SCAN's, and in PBEsol and RPBE it's scaled evenly to that method's own bulk volume, without being relaxed again. The self-consistent run, which gives the work function, has a Gaussian smearing of 0.06 eV, and k-points that span 60 Å or more. In its fixed potential we took the bands and their slopes at 42 k-points in r²SCAN, on a mesh that is 3 times as fine near the Fermi level. Our own script then continued each level linearly across its cell of that mesh, found the chemical potential at 300 K, and averaged the number of open channels over the electrons' energies. The bulk's values are calculated likewise, along the same direction. The nominal diameter and cross-section are those of a cylinder that holds the conductor's atoms at the bulk's mean volume for an atom. The excess energy is at 0 K, over as much of the bulk crystal as its atoms make. 1 fΩ m² is 10⁻¹⁵ Ω m², and one quantum is 77.5 µS.", "structure_found_by": "Of the round cuts of about this diameter through the crystal, we took the one that breaks the fewest bonds for its girth, by a count of bonds and not by DFT. It keeps r²SCAN's bulk lattice along its axis, in the shortest repeat. PBEsol relaxed all its atoms, both as cut and from a shaken start with no symmetry. The shaken one ended 0.437 eV lower, and r²SCAN then relaxed that. Longer repeats and other packings weren't searched, so it needn't be the lowest form, and a real wire might reconstruct or break up. r²SCAN's relaxation has 0.1 eV of smearing, and k-points that span 80 Å or more. With those it also tried a start with parallel moments and one with mixed signs. The cell is 0.325 eV lower with moments, so it was relaxed again with them, and the other methods start from those. Each method's final run also started from larger moments, whose state is taken, with no further relaxation, if it's over 3 meV lower. r²SCAN was also searched again with its final run's settings, from parallel and mixed moments, and the lowest settled state is taken if it's over 3 meV lower, in that method alone and with no further relaxation. Another magnetic order may be lower still.", "tests": "Our sums gave free electrons' exact conductance within 1% in one, two and three dimensions, but they can miscount at a node or a small gap, usually upwards, unless the mesh there is very fine. Several metals' bulk conductances are within about 1% of those that a second code, our DFT code, gave by another method, and CoSi's and CuAl2's within 3%. A finer mesh moved most tested bulks' by at most about 1%. In six wires, of Cu, Ru, Mo, NiAl, CoSi and NbAs, a cutoff of 600 eV, 5 Å more vacuum or denser k-points in the self-consistent run moved r²SCAN's conductance by at most 1.3%, its excess energy by 0.2% and its work function by 0.09 eV (2%). Two other settings matter more. ", "lab_check": "The conductance hasn't been checked against measurements. The work functions missed our check, on 24 clean faces of ten elements, in films of 1.5 nm or more, against Derry, Kern and Worth's recommended values (as arXiv:1902.07811 quotes them). On average r²SCAN's were 0.28 eV (5.9%) off, PBEsol's 0.20 eV (4.2%) and RPBE's 0.41 eV (8.7%), mostly too low, where our mark was 5%. Their changes between faces were 38 to 43% off, against a mark of 35%, though about 89% had the right sign.", "doubts": ["Some of these results are doubtful; see the notes after them."], "results": {"r²SCAN": {"ballistic_conductance_along": {"[0001]": {"in_quanta_of_2e2_over_h": 2.03, "per_area_of_the_cross_section_per_fOhm_m2": 0.324, "the_bulk's_per_fOhm_m2": 0.686, "over_the_bulk's": 0.473, "quanta_with_the_chemical_potential_shifted_by_eV": {"-0.2": 2.97, "-0.1": 2.99, "+0.1": 1.91, "+0.2": 2.54}, "percent_in_the_up_spin": 55, "conductivity_over_the_bulk's_if_all_states_had_one_lifetime": 0.329}}, "density_of_states_at_the_chemical_potential_per_eV_and_atom_of_the_conductor": 0.514, "the_bulk's_density_of_states": 0.801, "work_function_eV": 3.36, "excess_energy_eV_per_atom": 1.191, "excess_energy_per_nominal_surface_J_m2": 2.17, "moments_in_the_atoms'_spheres_muB": {"least": -1.1, "most": 1.5, "sum": 0.58}}, "PBEsol": {"lengths_scaled_by": 0.9885, "ballistic_conductance_along": {"[0001]": {"in_quanta_of_2e2_over_h": 2.8, "per_area_of_the_cross_section_per_fOhm_m2": 0.457, "the_bulk's_per_fOhm_m2": 0.739, "over_the_bulk's": 0.619, "quanta_with_the_chemical_potential_shifted_by_eV": {"-0.2": 4.89, "-0.1": 4.13, "+0.1": 3.33, "+0.2": 3.56}, "percent_in_the_up_spin": 62, "conductivity_over_the_bulk's_if_all_states_had_one_lifetime": 0.395}}, "density_of_states_at_the_chemical_potential_per_eV_and_atom_of_the_conductor": 1.06, "the_bulk's_density_of_states": 0.924, "work_function_eV": 3.46, "excess_energy_eV_per_atom": 1.255, "excess_energy_per_nominal_surface_J_m2": 2.34, "moments_in_the_atoms'_spheres_muB": {"least": -0.62, "most": 0.97, "sum": 0.95}}, "RPBE": {"lengths_scaled_by": 1.0106, "ballistic_conductance_along": {"[0001]": {"in_quanta_of_2e2_over_h": 2.6, "per_area_of_the_cross_section_per_fOhm_m2": 0.406, "the_bulk's_per_fOhm_m2": 0.69, "over_the_bulk's": 0.589, "quanta_with_the_chemical_potential_shifted_by_eV": {"-0.2": 3.78, "-0.1": 2.88, "+0.1": 3.69, "+0.2": 2.94}, "percent_in_the_up_spin": 59, "conductivity_over_the_bulk's_if_all_states_had_one_lifetime": 0.44}}, "density_of_states_at_the_chemical_potential_per_eV_and_atom_of_the_conductor": 0.8, "the_bulk's_density_of_states": 0.956, "work_function_eV": 3.27, "excess_energy_eV_per_atom": 1.085, "excess_energy_per_nominal_surface_J_m2": 1.93, "moments_in_the_atoms'_spheres_muB": {"least": -0.85, "most": 1.23, "sum": 0.97}}}, "agreement_on_the_conductance_per_area": {"[0001]": {"range_across_methods_as_percent_of_their_mean": 34, "it_is": "below the bulk's in every method"}}, "inside_the_wire": {"about": "In r²SCAN. The shares of the conductance along [0001] weigh each state by its projections on the atoms' spheres, which favour d orbitals.", "a_bond_joins_atoms_of_the_ideal_cut_within_A": 3.45, "percent_of_the_bulk's_bonds_lost": 35, "mean_change_in_a_bond's_length_percent": -0.9, "widest_distance_across_between_nuclei_A": 6.4, "percent_of_atoms_that_lost_a_bond": 92, "percent_of_the_conductance_on_those": 93}, "structure_in_r²SCAN": {"repeat_A": [[4.6383, 0.0, 0.0]], "currents'_directions": {"[0001]": [1.0, 0.0, 0.0]}, "atoms_A": [["Ti", 3.475, 3.998, 7.949], ["Ti", 1.16, 3.017, 6.422], ["Ti", 1.15, 5.714, 6.977], ["Ti", 3.48, 2.923, 4.98], ["Ti", 1.16, 4.802, 9.574], ["Ti", 3.469, 5.513, 5.504], ["Ti", 1.155, 4.569, 4.169], ["Ti", 3.475, 1.486, 7.422], ["Ti", 3.47, 6.868, 7.918], ["Ti", 3.475, 3.153, 10.374], ["Ti", 3.481, 5.988, 10.405], ["Ti", 1.152, 2.289, 8.917], ["Ti", 1.16, 7.534, 9.41]], "their_moments_muB": [0.75, -0.76, -0.94, -1.1, -0.77, -0.32, 1.5, 1.05, -0.3, 1.06, -1.1, 0.0, 1.51]}, "notes_on_the_results": {"doubts": ["An atom moved by 0.9 Å from the ideal cut, so this has partly rebuilt itself, and may no longer have the named faces or the crystal's packing.", "A start with moments didn't settle or gave no result, so a lower magnetic state may be missed.", "It has moments in r²SCAN, unlike the bulk in these runs. r²SCAN tends to overestimate a metal's moments, so they may be too large or spurious.", "In r²SCAN a start from larger moments didn't settle or gave no result."]}, "run_times": ["r²SCAN relaxation of a bulk crystal, in VASP, 2 runs (2 atoms): 20 to 37 s each on 16 vCPUs (Intel Xeon).", "r²SCAN bands of a bulk crystal, in VASP (2 atoms): 178 s on 16 vCPUs (AMD EPYC).", "PBEsol relaxation of a bulk crystal, in VASP, 2 runs (2 atoms): 11 to 24 s each on 16 vCPUs (AMD EPYC, Intel Xeon).", "PBEsol bands of a bulk crystal, in VASP (2 atoms): 70 s on 16 vCPUs (AMD EPYC).", "RPBE relaxation of a bulk crystal, in VASP, 2 runs (2 atoms): 8 to 22 s each on 16 vCPUs (AMD EPYC, Intel Xeon).", "RPBE bands of a bulk crystal, in VASP (2 atoms): 111 s on 16 vCPUs (Intel Xeon).", "PBEsol relaxation of a wire, in VASP, which ended unfinished (13 atoms): 657 s on 32 vCPUs (AMD EPYC).", "PBEsol relaxation of a wire, in VASP, 2 runs (13 atoms): 53 to 139 s each on 32 vCPUs (AMD EPYC).", "r²SCAN relaxation of a wire, in VASP, 2 runs (13 atoms): 571 to 1,010 s each on 32 vCPUs (AMD EPYC).", "r²SCAN single point of a wire, in VASP, 4 runs (13 atoms): 374 to 10,084 s each on 32 vCPUs (AMD EPYC).", "single point or bands in VASP, with no result, 2 runs: 9,787 to 13,930 s each on 32 vCPUs (AMD EPYC, Intel Xeon).", "r²SCAN relaxation of a wire, in VASP, which ended unfinished, 3 runs (13 atoms): 1,249 to 3,281 s each on 32 vCPUs (AMD EPYC, Intel Xeon).", "r²SCAN bands of a wire, in VASP (13 atoms): 1,123 s on 32 vCPUs (Intel Xeon).", "r²SCAN single point of a bulk crystal, in VASP (2 atoms): 28 s on 16 vCPUs (Intel Xeon).", "PBEsol bands of a wire, in VASP (13 atoms): 1,025 s on 32 vCPUs (AMD EPYC).", "PBEsol single point of a wire, in VASP (13 atoms): 143 s on 32 vCPUs (AMD EPYC).", "PBEsol single point of a bulk crystal, in VASP (2 atoms): 15 s on 16 vCPUs (AMD EPYC).", "RPBE bands of a wire, in VASP (13 atoms): 1,354 s on 32 vCPUs (AMD EPYC).", "RPBE single point of a wire, in VASP (13 atoms): 196 s on 32 vCPUs (AMD EPYC).", "RPBE single point of a bulk crystal, in VASP (2 atoms): 11 s on 16 vCPUs (AMD EPYC)."]}